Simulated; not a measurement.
{"formula": "CuAlCOCl4", "space_group": "P-1", "property": "surface energy and band edges", "of": {"face": "(0 1 1)", "termination": "O (out of OCl), with C at 1.03 Å, Cl (out of OCl) at 2.25 Å and Cu at 2.64 Å beneath it as cut"}, "method": {"name": "r²SCAN+rVV10 on a slab, with HSE06 for the band edges that are marked so", "program": "dft", "known_error": "In our tests on ten faces, ionisation energies were on average 0.4 eV off in HSE06 and 0.8 in r²SCAN, and up to 1.1 and 1.7 too low (MgO), and seven faces' affinities 0.3 and 0.4 eV off on average, and up to 0.9 and 1.2; the surface energy is untested."}, "notes": ["Layers, chains or molecules can stay where the learned potential left them, with forces under the limit, so the outer atoms' moves are unsure.", "The cut isn't flat, but goes round some atoms.", "The cut breaks no bond between nearest neighbours.", "The slab is bare and stoichiometric. A learned potential (PET-OMat) chose its cut and starting positions, from which r²SCAN+rVV10 relaxed it, with its middle held. A reconstruction may have been missed.", "The remaining notes are on the crystal's structure and ground state.", "r²SCAN binds monovalent Cu in halides too weakly against divalent Cu and the metal, by 0.3 to 0.5 eV for each Cu atom in our tests against measurement. So it makes the real CuCl, CuBr and CuI unstable, and halides with less Cu too stable.", "r²SCAN+rVV10 puts Cu's and Ag's filled d levels too high, so such a compound's gap is typically 1 to 2 eV too narrow, and can close."], "caution": "The crystal's structure or ground state is in some doubt; see the notes after the results.", "values": {"surface_energy_J_per_m2": 0.11, "ionisation_energy_eV": 6.69, "electron_affinity_eV": 2.66, "ionisation_energy_hse06_eV": 7.6, "electron_affinity_hse06_eV": 2.1, "gap_at_face_eV": 4.02, "tensile_surface_stress_averaged_over_directions_N_per_m": 0.0, "outer_atoms_move_out_from_slab_middle_A": {"O": 0.04}}, "structure": {"cell": {"a": 6.889, "b": 6.664, "c": 8.443, "alpha": 69.93, "beta": 84.7, "gamma": 86.1}, "sites": [["Cu", "2i", 0.2421, 0.0266, 0.2256], ["Al", "2i", 0.2497, 0.214, 0.7612], ["C", "2i", 0.2639, 0.294, 0.2265], ["O", "2i", 0.2859, 0.4562, 0.2359], ["Cl", "2i", 0.0195, 0.1814, 0.6139], ["Cl", "2i", 0.211, 0.4964, 0.8212], ["Cl", "2i", 0.2569, 0.9266, 0.9846], ["Cl", "2i", 0.4824, 0.7912, 0.3926]], "relaxed_in": "r²SCAN+rVV10", "starting_structure": "a calculated one from the Materials Cloud three-dimensional crystals database, as copied in the data set Massive Atomic Diversity", "slab": {"atoms": 48, "thickness_A": 18.0, "surface_cell": {"a": 6.89, "b": 8.78, "gamma": 92.1}}}, "ground_state": {"method": "r²SCAN+rVV10", "program": "dft", "energy_above_hull_meV_per_atom": 134, "magnetic_order": "none"}, "notes_on_the_results": {"notes": ["The remaining notes are on the crystal's structure and ground state.", "The crystal's relaxation moved far from the starting structure."]}, "run_times": {"this_property": ["The learned potential PET-OMat, first guess at the structure, which DFT may not use (16 atoms): 12 s on 4 vCPUs (Intel Xeon).", "The learned potential PET-OMat, screening and relaxations of candidate slabs, 3 runs (at most 128 atoms): from 91 s (1 face) to 10 min (15 faces) on 16 vCPUs (Intel Xeon), summing to 13 min.", "r²SCAN+rVV10 relaxation in a fixed cell, 8 runs (cell with vacuum): from 13 s (32 atoms, 9 k-points, 5 steps) to 50 s (48 atoms, 9 k-points, 7 steps) on 16 vCPUs, summing to 4.0 min.", "r²SCAN+rVV10 single point, 14 runs: from 4 s (16 atoms, 45 k-points) to 41 s (48 atoms, 12 k-points, cell with vacuum) on 16 vCPUs, summing to 3.4 min.", "r²SCAN+rVV10 single point (32 atoms, 4 k-points, cell with vacuum): 26 s on 4 vCPUs (Intel Xeon).", "r²SCAN+rVV10 single point with band energies, 4 runs (48 atoms, bands at 20 k-points, cell with vacuum): from 24 s (9 k-points) to 68 s (12 k-points) on 16 vCPUs, summing to 2.9 min.", "r²SCAN+rVV10 single point with band energies, 2 runs (16 atoms, bands at 1 k-point): 12 s (18 k-points) and 15 s (24 k-points) on 4 vCPUs (Intel Xeon).", "HSE06 single point with band energies (16 atoms, 18 k-points, bands at 4 k-points): 12 s on 16 vCPUs (AMD EPYC).", "HSE06 single point, 4 runs (32 atoms, 4 k-points, cell with vacuum): 27 to 49 s each on 16 vCPUs, summing to 2.3 min.", "Together these used 7.0 vCPU-hours.", "These runs were for 4 cuts of its faces together."]}}